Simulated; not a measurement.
{"material": "amorphous Y₂O₃ on InGaAs₂", "family": "amorphous insulators on silicon, germanium and other cubic channels", "design": {"channel": "InGaAs2", "host": "Y", "guest": null, "share": 0.5, "nitrogen": 0}, "what": "one periodic stack of amorphous Y₂O₃ and InGaAs₂(001), with two interfaces", "formula": "Ga24In24Y54As40O93", "method": "A stack is periodic, with two abrupt interfaces on InGaAs₂(001), and has no native oxide, interlayer, hydrogen or fixed charge. Both of the channel's faces end in Ga and In. The insulator has just enough extra anions to take the electrons of the faces' cut bonds. The channel is an unstrained, ordered cell of eight atoms, and not a random alloy. The insulator was melted and quenched between the faces by the learned potential PET-MAD, with every mass set to 25 u, under restraints that keep the channel whole, its back bonds free of anions, the anions apart and the film unpolarised. Then r²SCAN relaxed it for up to about eight steps at one k-point, with the channel's inner planes held, and lined up the two sides by the potentials at their atoms. The insulator's edges are medians over 6 cells of the glass alone, which PET-MAD quenched and r²SCAN relaxed. They are from PBE0 with 1/ε∞ of exact exchange, in one snapshot of PET-MAD's zero-point and 300 K vibrations. The channel's edges are HSE06's at r²SCAN's lattice, with the valence edge raised as spin–orbit coupling raises r²SCAN's. The code is our DFT code, but for the channel's lattice and spin–orbit shift and the glass's ε∞, which are VASP's.", "check_against_measurements": {"summary": "This method failed its check, against internal photoemission from one group on 12 channels and photoemission from seven groups on silicon. Between channels, a change in the insulator's conduction edge over the channel's valence edge was 0.68 eV off (root mean square), where 0.5 was allowed and predicting no change gives 0.70. A change of insulator was 0.69 eV off for electrons, against 0.64, and 0.87 for holes, against 0.92. Without silica, both were about twice as far off as predicting no change. Against internal photoemission, the conduction edges of insulators other than silica lay 0.5 eV too low on silicon, on average, and 0.5 eV too high on germanium. Barriers for holes were 0.7 eV too high on average, and Al₂O₃'s and HfO₂'s on silicon 0.9 to 2.3 eV too high. Nine of the alloy channels weren't compared, SiGe among them. The channel's gap, which the barrier for electrons subtracts, is unchecked, as are the density, the permittivity and the bonds.", "properties": {}}, "caveats": ["The potential feels no long-range field, and it sets where the ions near the interface end up, and so the interface's dipole. Melting eight pairs again in r²SCAN moved their mean barriers by up to 0.7 eV, and the standard errors leave that out.", "A stack has a gap if r²SCAN gives it over 0.3 eV at its one k-point. The others are averaged in, and the mean is unsound if they are the majority.", "By our own rule, a cell is partly crystallised if its cations' strongest Bragg peak is over half a perfect crystal's. Glassy ones have 0.15 to 0.4 of it, and some lie between.", "The hybrid's gaps of these glasses can miss those of real films by about 2 eV either way. Silica's is 9.9 eV against a measured 8.9 (Afanas'ev and Stesmans, 2000)."], "this_stack": {"electron_barrier_ev": 2.566, "hole_barrier_ev": 2.378, "r2scan_gap_at_one_k_point_ev": 1.478}, "mean_of_all_stacks": {"electron_barrier_ev": 2.441, "hole_barrier_ev": 2.502, "percent_with_a_gap": 100.0}, "partly_crystallised": false, "strongest_bragg_peak_of_the_cations": 0.303, "mean_atom_of_the_channel_faces": {"bonds_to_insulator_anions": 2.062, "bonds_to_insulator_cations": 0.0, "bonds_along_the_face": 0.0, "share_with_under_four_bonds": 0.0}, "largest_force_left_ev_angstrom": 0.091, "quench_ps": 13.8, "structure_from_learned_potential": {"lattice_angstrom": [[11.782, 0.0, 0.0], [0.0, 11.782, 0.0], [0.0, 0.0, 32.861]], "sites_fractional": [["Ga", 0.0133, 0.9858, 0.4426], ["In", 0.2656, 0.2812, 0.4409], ["Ga", 0.0148, 0.5462, 0.4586], ["In", 0.2609, 0.7389, 0.4544], ["Ga", 0.5017, 0.9846, 0.4502], ["In", 0.797, 0.2779, 0.4536], ["Ga", 0.5, 0.4879, 0.4469], ["In", 0.7846, 0.7637, 0.4527], ["As", 0.1105, 0.3963, 0.4049], ["As", 0.3876, 0.1224, 0.4066], ["As", 0.1348, 0.866, 0.4011], ["As", 0.3922, 0.6237, 0.4037], ["As", 0.6272, 0.3641, 0.4075], ["As", 0.9027, 0.1335, 0.4053], ["As", 0.6255, 0.8683, 0.4059], ["As", 0.8913, 0.6261, 0.4037], ["Ga", 0.0092, 0.2602, 0.3584], ["In", 0.2538, 0.005, 0.358], ["Ga", 0.0046, 0.7517, 0.3584], ["In", 0.2528, 0.5048, 0.3581], ["Ga", 0.5033, 0.2471, 0.3601], ["In", 0.7554, 0.0037, 0.3607], ["Ga", 0.5044, 0.7511, 0.3592], ["In", 0.7507, 0.5006, 0.3601], ["As", 0.1151, 0.125, 0.3137], ["As", 0.385, 0.375, 0.3137], ["As", 0.1151, 0.625, 0.3137], ["As", 0.385, 0.875, 0.3137], ["As", 0.6151, 0.125, 0.3137], ["As", 0.885, 0.375, 0.3137], ["As", 0.6151, 0.625, 0.3137], ["As", 0.885, 0.875, 0.3137], ["Ga", 0.0, 0.0, 0.2689], ["In", 0.25, 0.25, 0.2689], ["Ga", 0.0, 0.5, 0.2689], ["In", 0.25, 0.75, 0.2689], ["Ga", 0.5, 0.0, 0.2689], ["In", 0.75, 0.25, 0.2689], ["Ga", 0.5, 0.5, 0.2689], ["In", 0.75, 0.75, 0.2689], ["As", 0.1151, 0.375, 0.2241], ["As", 0.385, 0.125, 0.2241], ["As", 0.1151, 0.875, 0.2241], ["As", 0.385, 0.625, 0.2241], ["As", 0.6151, 0.375, 0.2241], ["As", 0.885, 0.125, 0.2241], ["As", 0.6151, 0.875, 0.2241], ["As", 0.885, 0.625, 0.2241], ["Ga", 0.0, 0.25, 0.1793], ["In", 0.25, 0.0, 0.1793], ["Ga", 0.0, 0.75, 0.1793], ["In", 0.25, 0.5, 0.1793], ["Ga", 0.5, 0.25, 0.1793], ["In", 0.75, 0.0, 0.1793], ["Ga", 0.5, 0.75, 0.1793], ["In", 0.75, 0.5, 0.1793], ["As", 0.1151, 0.125, 0.1344], ["As", 0.385, 0.375, 0.1344], ["As", 0.1151, 0.625, 0.1344], ["As", 0.385, 0.875, 0.1344], ["As", 0.6151, 0.125, 0.1344], ["As", 0.885, 0.375, 0.1344], ["As", 0.6151, 0.625, 0.1344], ["As", 0.885, 0.875, 0.1344], ["Ga", 0.9952, 0.0049, 0.0895], ["In", 0.2452, 0.2564, 0.086], ["Ga", 0.9977, 0.5075, 0.0897], ["In", 0.2483, 0.7507, 0.0906], ["Ga", 0.4939, 0.0089, 0.0897], ["In", 0.7529, 0.2454, 0.0892], ["Ga", 0.4953, 0.5028, 0.0905], ["In", 0.7485, 0.7509, 0.0883], ["As", 0.1029, 0.3875, 0.0419], ["As", 0.3969, 0.1465, 0.0394], ["As", 0.1216, 0.8892, 0.0484], ["As", 0.3639, 0.6067, 0.0467], ["As", 0.6242, 0.3847, 0.0461], ["As", 0.874, 0.1169, 0.0398], ["As", 0.5898, 0.8653, 0.0476], ["As", 0.8922, 0.6352, 0.041], ["Ga", 0.9815, 0.2675, 0.9988], ["In", 0.2773, 0.9911, 0.0042], ["Ga", 0.0264, 0.76, 0.0003], ["In", 0.2154, 0.5232, 0.9919], ["Ga", 0.5432, 0.2679, 0.9925], ["In", 0.7123, 0.99, 0.0025], ["Ga", 0.4544, 0.7477, 0.0048], ["In", 0.7748, 0.4824, 0.0003], ["O", 0.412, 0.2025, 0.8784], ["O", 0.8752, 0.4306, 0.5665], ["O", 0.3599, 0.7222, 0.6444], ["O", 0.0838, 0.2108, 0.9651], ["O", 0.1761, 0.2534, 0.4972], ["O", 0.7501, 0.5533, 0.944], ["O", 0.6432, 0.5772, 0.7762], ["O", 0.8604, 0.3401, 0.9691], ["O", 0.8251, 0.7329, 0.8845], ["O", 0.8509, 0.689, 0.5097], ["O", 0.2181, 0.5844, 0.7312], ["Y", 0.5243, 0.7215, 0.7443], ["Y", 0.7316, 0.9098, 0.6697], ["O", 0.0854, 0.6909, 0.4677], ["O", 0.4019, 0.0589, 0.5393], ["Y", 0.7867, 0.7769, 0.569], ["O", 0.849, 0.751, 0.7962], ["Y", 0.4728, 0.4843, 0.7966], ["O", 0.6648, 0.8499, 0.6103], ["Y", 0.8125, 0.9325, 0.786], ["O", 0.7188, 0.1034, 0.7939], ["O", 0.2984, 0.8843, 0.8155], ["O", 0.881, 0.425, 0.4776], ["Y", 0.7655, 0.1849, 0.9339], ["Y", 0.3014, 0.5543, 0.6748], ["Y", 0.1986, 0.8179, 0.9316], ["O", 0.4815, 0.0856, 0.7926], ["Y", 0.0445, 0.7474, 0.6389], ["Y", 0.7609, 0.0203, 0.5088], ["Y", 0.5986, 0.0036, 0.8377], ["O", 0.1426, 0.9055, 0.7558], ["O", 0.3046, 0.3634, 0.6588], ["Y", 0.3172, 0.2709, 0.7201], ["Y", 0.7773, 0.5221, 0.6243], ["O", 0.348, 0.8388, 0.9808], ["O", 0.6292, 0.1293, 0.89], ["O", 0.7744, 0.5642, 0.6889], ["O", 0.5738, 0.5234, 0.6384], ["O", 0.9406, 0.5398, 0.7735], ["O", 0.0831, 0.4922, 0.5067], ["Y", 0.1011, 0.0942, 0.9175], ["Y", 0.5466, 0.7103, 0.6296], ["O", 0.5416, 0.3516, 0.9443], ["O", 0.136, 0.6422, 0.8162], ["O", 0.7763, 0.3027, 0.8839], ["O", 0.082, 0.9105, 0.8827], ["O", 0.4653, 0.5518, 0.7178], ["Y", 0.9576, 0.6449, 0.8359], ["O", 0.6008, 0.8328, 0.8017], ["Y", 0.5153, 0.1418, 0.6596], ["O", 0.7418, 0.3453, 0.6415], ["Y", 0.0175, 0.9282, 0.7075], ["O", 0.8435, 0.2036, 0.5128], ["O", 0.4144, 0.8671, 0.4727], ["Y", 0.7954, 0.4181, 0.7892], ["Y", 0.8919, 0.8999, 0.904], ["Y", 0.7493, 0.2499, 0.5821], ["Y", 0.5701, 0.3065, 0.874], ["O", 0.101, 0.9806, 0.4914], ["Y", 0.5047, 0.7324, 0.507], ["Y", 0.2914, 0.2434, 0.8295], ["O", 0.141, 0.9121, 0.6516], ["O", 0.6801, 0.0869, 0.6835], ["Y", 0.0154, 0.8164, 0.5113], ["O", 0.5338, 0.6676, 0.9668], ["Y", 0.2327, 0.2801, 0.6044], ["Y", 0.4655, 0.5326, 0.9249], ["O", 0.7377, 0.3236, 0.7327], ["O", 0.3208, 0.6559, 0.5086], ["Y", 0.4537, 0.0724, 0.9204], ["Y", 0.867, 0.6738, 0.7314], ["Y", 0.346, 0.9996, 0.7625], ["O", 0.6818, 0.6158, 0.5735], ["O", 0.8993, 0.9294, 0.5527], ["O", 0.3717, 0.8345, 0.7286], ["O", 0.5133, 0.2824, 0.7042], ["O", 0.8061, 0.5278, 0.8449], ["Y", 0.8495, 0.1519, 0.8408], ["Y", 0.5335, 0.9503, 0.572], ["Y", 0.8629, 0.4604, 0.9033], ["Y", 0.9872, 0.0214, 0.6035], ["O", 0.1444, 0.1217, 0.5816], ["O", 0.1582, 0.5995, 0.6248], ["Y", 0.817, 0.212, 0.6825], ["Y", 0.2886, 0.6943, 0.5786], ["O", 0.3597, 0.3028, 0.5567], ["Y", 0.4193, 0.7776, 0.8519], ["Y", 0.5152, 0.2002, 0.5299], ["O", 0.2127, 0.4112, 0.827], ["Y", 0.0406, 0.1901, 0.7622], ["O", 0.6303, 0.3668, 0.5424], ["O", 0.7835, 0.9605, 0.8517], ["O", 0.2939, 0.7023, 0.8922], ["O", 0.5418, 0.2363, 0.604], ["Y", 0.5885, 0.2181, 0.764], ["Y", 0.9994, 0.325, 0.5219], ["Y", 0.618, 0.4501, 0.6993], ["Y", 0.205, 0.5382, 0.8747], ["O", 0.5703, 0.6786, 0.8816], ["Y", 0.695, 0.6851, 0.8307], ["O", 0.013, 0.8557, 0.9567], ["O", 0.1526, 0.1419, 0.8584], ["O", 0.3887, 0.3941, 0.4715], ["O", 0.876, 0.156, 0.618], ["Y", 0.2246, 0.0891, 0.524], ["O", 0.6575, 0.8562, 0.5217], ["O", 0.906, 0.6531, 0.6065], ["O", 0.9645, 0.0392, 0.7999], ["O", 0.8851, 0.911, 0.4664], ["O", 0.2622, 0.0123, 0.94], ["O", 0.5877, 0.5732, 0.4835], ["O", 0.4579, 0.7762, 0.5692], ["O", 0.0249, 0.5363, 0.8871], ["O", 0.3583, 0.5256, 0.5762], ["Y", 0.0363, 0.5541, 0.5728], ["Y", 0.5022, 0.4149, 0.591], ["Y", 0.2748, 0.4473, 0.5223], ["O", 0.4579, 0.4603, 0.8638], ["O", 0.609, 0.7779, 0.6885], ["O", 0.3539, 0.0881, 0.6992], ["O", 0.62, 0.348, 0.8103], ["O", 0.1389, 0.6743, 0.9748], ["O", 0.4799, 0.9328, 0.8832], ["O", 0.9243, 0.2863, 0.8017], ["O", 0.1433, 0.3267, 0.7363], ["O", 0.9646, 0.1155, 0.7085], ["Y", 0.1203, 0.4792, 0.7726], ["O", 0.7472, 0.9004, 0.9499], ["Y", 0.3257, 0.9046, 0.6676], ["O", 0.4031, 0.6633, 0.7971], ["O", 0.5949, 0.0841, 0.4789], ["Y", 0.2361, 0.7407, 0.7694], ["O", 0.1042, 0.7435, 0.5639], ["O", 0.908, 0.894, 0.6426], ["Y", 0.1335, 0.9806, 0.8231], ["O", 0.124, 0.386, 0.5719], ["O", 0.29, 0.4908, 0.9366], ["O", 0.0181, 0.734, 0.7026], ["O", 0.4007, 0.32, 0.7772], ["Y", 0.6844, 0.7255, 0.9317], ["O", 0.6127, 0.131, 0.9747], ["O", 0.6589, 0.094, 0.5582], ["O", 0.4627, 0.9756, 0.6324], ["O", 0.8362, 0.873, 0.724], ["O", 0.9073, 0.0961, 0.9065], ["Y", 0.7421, 0.5139, 0.5199], ["O", 0.2199, 0.1299, 0.7794]]}, "structure_after_r2scan": {"lattice_angstrom": [[11.782, 0.0, 0.0], [0.0, 11.782, 0.0], [0.0, 0.0, 32.861]], "sites_fractional": [["Ga", 0.0101, 0.9813, 0.4454], ["In", 0.2581, 0.2705, 0.438], ["Ga", 0.029, 0.5534, 0.4542], ["In", 0.2669, 0.7395, 0.4555], ["Ga", 0.5007, 0.9745, 0.452], ["In", 0.7802, 0.2553, 0.454], ["Ga", 0.4935, 0.4821, 0.4442], ["In", 0.7826, 0.7588, 0.4533], ["As", 0.1102, 0.3951, 0.4025], ["As", 0.3884, 0.1156, 0.4068], ["As", 0.1325, 0.864, 0.4024], ["As", 0.392, 0.6252, 0.4027], ["As", 0.6222, 0.3563, 0.4066], ["As", 0.902, 0.1276, 0.4056], ["As", 0.6259, 0.8642, 0.4061], ["As", 0.8905, 0.6255, 0.4037], ["Ga", 0.0063, 0.2579, 0.3585], ["In", 0.2508, 0.0016, 0.3586], ["Ga", 0.0047, 0.7521, 0.3585], ["In", 0.2538, 0.5052, 0.3577], ["Ga", 0.4999, 0.2441, 0.3599], ["In", 0.7545, 0.0021, 0.3614], ["Ga", 0.504, 0.7513, 0.359], ["In", 0.7484, 0.496, 0.361], ["As", 0.1151, 0.125, 0.3137], ["As", 0.385, 0.375, 0.3137], ["As", 0.1151, 0.625, 0.3137], ["As", 0.385, 0.875, 0.3137], ["As", 0.6151, 0.125, 0.3137], ["As", 0.885, 0.375, 0.3137], ["As", 0.6151, 0.625, 0.3137], ["As", 0.885, 0.875, 0.3137], ["Ga", 0.0, 0.0, 0.2689], ["In", 0.25, 0.25, 0.2689], ["Ga", 0.0, 0.5, 0.2689], ["In", 0.25, 0.75, 0.2689], ["Ga", 0.5, 0.0, 0.2689], ["In", 0.75, 0.25, 0.2689], ["Ga", 0.5, 0.5, 0.2689], ["In", 0.75, 0.75, 0.2689], ["As", 0.1151, 0.375, 0.2241], ["As", 0.385, 0.125, 0.2241], ["As", 0.1151, 0.875, 0.2241], ["As", 0.385, 0.625, 0.2241], ["As", 0.6151, 0.375, 0.2241], ["As", 0.885, 0.125, 0.2241], ["As", 0.6151, 0.875, 0.2241], ["As", 0.885, 0.625, 0.2241], ["Ga", 0.0, 0.25, 0.1793], ["In", 0.25, 0.0, 0.1793], ["Ga", 0.0, 0.75, 0.1793], ["In", 0.25, 0.5, 0.1793], ["Ga", 0.5, 0.25, 0.1793], ["In", 0.75, 0.0, 0.1793], ["Ga", 0.5, 0.75, 0.1793], ["In", 0.75, 0.5, 0.1793], ["As", 0.1151, 0.125, 0.1344], ["As", 0.385, 0.375, 0.1344], ["As", 0.1151, 0.625, 0.1344], ["As", 0.385, 0.875, 0.1344], ["As", 0.6151, 0.125, 0.1344], ["As", 0.885, 0.375, 0.1344], ["As", 0.6151, 0.625, 0.1344], ["As", 0.885, 0.875, 0.1344], ["Ga", 0.9945, 0.0051, 0.0892], ["In", 0.2442, 0.2563, 0.0861], ["Ga", 0.9971, 0.5063, 0.089], ["In", 0.2465, 0.7521, 0.0907], ["Ga", 0.4944, 0.0077, 0.0894], ["In", 0.7525, 0.2453, 0.0886], ["Ga", 0.4954, 0.5022, 0.0903], ["In", 0.748, 0.7503, 0.0883], ["As", 0.1006, 0.3841, 0.0412], ["As", 0.3934, 0.1429, 0.0395], ["As", 0.1173, 0.8861, 0.0476], ["As", 0.3612, 0.6059, 0.0474], ["As", 0.6175, 0.38, 0.0456], ["As", 0.8726, 0.1144, 0.0388], ["As", 0.5864, 0.8606, 0.0478], ["As", 0.8873, 0.631, 0.0404], ["Ga", 0.9743, 0.268, 0.9973], ["In", 0.2733, 0.9871, 0.0039], ["Ga", 0.0213, 0.7543, 0.0001], ["In", 0.2155, 0.5218, 0.9921], ["Ga", 0.5365, 0.2577, 0.9929], ["In", 0.7099, 0.984, 0.0025], ["Ga", 0.4501, 0.7449, 0.0041], ["In", 0.7654, 0.4788, 0.9998], ["O", 0.4037, 0.1909, 0.8763], ["O", 0.8693, 0.4139, 0.5665], ["O", 0.3432, 0.7097, 0.6446], ["O", 0.0696, 0.2201, 0.9595], ["O", 0.1453, 0.2357, 0.4872], ["O", 0.7345, 0.5449, 0.9429], ["O", 0.6278, 0.5643, 0.7754], ["O", 0.8489, 0.3367, 0.969], ["O", 0.8149, 0.724, 0.8837], ["O", 0.8447, 0.679, 0.5093], ["O", 0.2018, 0.573, 0.7333], ["Y", 0.5092, 0.7112, 0.7462], ["Y", 0.7225, 0.9015, 0.6697], ["O", 0.0927, 0.6943, 0.4676], ["O", 0.3975, 0.0353, 0.539], ["Y", 0.7779, 0.759, 0.5694], ["O", 0.833, 0.7394, 0.7955], ["Y", 0.4572, 0.4721, 0.7974], ["O", 0.6579, 0.8304, 0.6118], ["Y", 0.8056, 0.9236, 0.7857], ["O", 0.7079, 0.0911, 0.7926], ["O", 0.2879, 0.8751, 0.8147], ["O", 0.8577, 0.398, 0.4782], ["Y", 0.756, 0.1789, 0.9344], ["Y", 0.2822, 0.5407, 0.6768], ["Y", 0.19, 0.8161, 0.9314], ["O", 0.4727, 0.0726, 0.7912], ["Y", 0.0357, 0.7357, 0.6369], ["Y", 0.7551, 0.0064, 0.5133], ["Y", 0.5874, 0.9918, 0.8371], ["O", 0.1246, 0.8916, 0.7564], ["O", 0.279, 0.3559, 0.6626], ["Y", 0.3019, 0.2579, 0.72], ["Y", 0.7685, 0.5087, 0.6245], ["O", 0.3484, 0.8397, 0.9792], ["O", 0.6212, 0.1183, 0.8896], ["O", 0.7673, 0.545, 0.6892], ["O", 0.5682, 0.522, 0.6404], ["O", 0.928, 0.5299, 0.7733], ["O", 0.07, 0.4867, 0.5031], ["Y", 0.0902, 0.0919, 0.9163], ["Y", 0.5317, 0.7053, 0.6346], ["O", 0.5361, 0.3385, 0.9439], ["O", 0.1221, 0.6327, 0.817], ["O", 0.7651, 0.2936, 0.8836], ["O", 0.073, 0.9069, 0.8831], ["O", 0.4497, 0.544, 0.7172], ["Y", 0.9436, 0.6353, 0.8358], ["O", 0.5801, 0.8182, 0.8032], ["Y", 0.4975, 0.1339, 0.6576], ["O", 0.7094, 0.3288, 0.635], ["Y", 0.0041, 0.9157, 0.7063], ["O", 0.8385, 0.1817, 0.5146], ["O", 0.4153, 0.8526, 0.4732], ["Y", 0.7827, 0.4074, 0.7882], ["Y", 0.8834, 0.8924, 0.9038], ["Y", 0.7625, 0.24, 0.5776], ["Y", 0.5624, 0.2951, 0.873], ["O", 0.0965, 0.972, 0.4941], ["Y", 0.5007, 0.715, 0.5087], ["Y", 0.2803, 0.2341, 0.8287], ["O", 0.1288, 0.9043, 0.6505], ["O", 0.6667, 0.0786, 0.6804], ["Y", 0.012, 0.809, 0.5134], ["O", 0.5274, 0.6603, 0.9671], ["Y", 0.2517, 0.2814, 0.6007], ["Y", 0.4665, 0.5212, 0.9254], ["O", 0.7253, 0.3129, 0.7308], ["O", 0.3186, 0.6391, 0.5097], ["Y", 0.4447, 0.0645, 0.9199], ["Y", 0.8551, 0.6626, 0.7308], ["Y", 0.3365, 0.9878, 0.7621], ["O", 0.6745, 0.5918, 0.572], ["O", 0.8931, 0.9141, 0.5552], ["O", 0.3568, 0.8226, 0.7281], ["O", 0.5, 0.2713, 0.703], ["O", 0.7928, 0.5169, 0.8442], ["Y", 0.8348, 0.1414, 0.8411], ["Y", 0.524, 0.9328, 0.5727], ["Y", 0.8505, 0.452, 0.903], ["Y", 0.989, 0.0146, 0.6049], ["O", 0.1458, 0.1202, 0.5826], ["O", 0.1473, 0.5822, 0.6244], ["Y", 0.8018, 0.2017, 0.6808], ["Y", 0.2825, 0.6674, 0.5792], ["O", 0.3283, 0.2635, 0.5366], ["Y", 0.4087, 0.7685, 0.8517], ["Y", 0.5013, 0.1857, 0.5314], ["O", 0.2113, 0.4065, 0.8282], ["Y", 0.0252, 0.1777, 0.7625], ["O", 0.6241, 0.3439, 0.5426], ["O", 0.7716, 0.9494, 0.8511], ["O", 0.2768, 0.7009, 0.8908], ["O", 0.4542, 0.2419, 0.6046], ["Y", 0.5774, 0.206, 0.7626], ["Y", 0.9946, 0.3128, 0.5163], ["Y", 0.6022, 0.4428, 0.7006], ["Y", 0.194, 0.5338, 0.8759], ["O", 0.5591, 0.6706, 0.8822], ["Y", 0.6818, 0.6727, 0.8307], ["O", 0.0032, 0.847, 0.9562], ["O", 0.1402, 0.1362, 0.8568], ["O", 0.3735, 0.3953, 0.4647], ["O", 0.8763, 0.1498, 0.6188], ["Y", 0.2232, 0.0937, 0.5245], ["O", 0.6492, 0.8434, 0.5238], ["O", 0.8973, 0.6389, 0.6058], ["O", 0.9537, 0.0304, 0.8011], ["O", 0.8793, 0.9062, 0.4684], ["O", 0.2513, 0.0116, 0.9404], ["O", 0.5811, 0.5586, 0.4834], ["O", 0.4507, 0.7548, 0.5711], ["O", 0.0127, 0.5257, 0.8863], ["O", 0.3492, 0.4864, 0.5763], ["Y", 0.0282, 0.5358, 0.5719], ["Y", 0.515, 0.4133, 0.5916], ["Y", 0.2652, 0.4358, 0.5173], ["O", 0.4565, 0.4511, 0.864], ["O", 0.6007, 0.7705, 0.6918], ["O", 0.3448, 0.0751, 0.6983], ["O", 0.6088, 0.3348, 0.8089], ["O", 0.1359, 0.6712, 0.975], ["O", 0.4675, 0.9245, 0.8829], ["O", 0.9095, 0.2753, 0.8012], ["O", 0.1307, 0.3147, 0.7401], ["O", 0.9451, 0.1034, 0.7092], ["Y", 0.1076, 0.4682, 0.7749], ["O", 0.7398, 0.8925, 0.9498], ["Y", 0.3124, 0.8947, 0.6674], ["O", 0.3881, 0.651, 0.7977], ["O", 0.5929, 0.0728, 0.4817], ["Y", 0.2218, 0.7303, 0.7704], ["O", 0.1015, 0.7269, 0.5641], ["O", 0.9006, 0.8873, 0.6433], ["Y", 0.1238, 0.9717, 0.8228], ["O", 0.1244, 0.3755, 0.5656], ["O", 0.2885, 0.4893, 0.9365], ["O", 0.0048, 0.7215, 0.7004], ["O", 0.3891, 0.3081, 0.7764], ["Y", 0.6749, 0.72, 0.9314], ["O", 0.6081, 0.1224, 0.9752], ["O", 0.6449, 0.0879, 0.5646], ["O", 0.4557, 0.9583, 0.6333], ["O", 0.826, 0.8612, 0.7237], ["O", 0.8956, 0.088, 0.9062], ["Y", 0.7373, 0.4965, 0.5175], ["O", 0.2095, 0.1164, 0.7785]]}, "definitions": "The barrier for holes is the channel's valence edge less the insulator's, and that for electrons is the insulator's conduction edge less the channel's. By our own rule, the glass's valence edge passes over one filled level for every 20 anions, which in oxides usually puts it 0.2 to 0.7 eV under the highest, and with nitrogen can put it further. Its conduction edge passes over up to as many empty levels that are spread over fewer than ten atoms.", "run_times": ["r²SCAN and HSE06 on the channel's crystal in our DFT code (8 atoms): 279 s on 16 vCPUs (AMD EPYC).", "melt, quench and vibrations of the glass with PET-MAD, 6 runs (100 atoms): 794 to 1,457 s each on 4 vCPUs (AMD EPYC, Intel Xeon).", "r²SCAN relaxation of the glass in our DFT code, 6 runs (100 atoms): 71 to 793 s each on 16 vCPUs (AMD EPYC, Intel Xeon).", "levels of the glass in our DFT code, once with HSE06 and twice with dielectric-dependent PBE0, 6 runs (100 atoms): 268 to 374 s each on 16 vCPUs (AMD EPYC, Intel Xeon).", "melt and quench of the insulator on the channel with PET-MAD, 10 runs (235 atoms): 1,057 to 1,634 s each on 16 vCPUs (AMD EPYC).", "r²SCAN relaxation of the stack in our DFT code, 10 runs (235 atoms): 208 to 559 s each on 16 vCPUs (AMD EPYC, Intel Xeon)."]}